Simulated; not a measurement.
{"formula": "Mn2TiSe4", "space_group": "Cm", "property": "magnetic moments under pressure", "method": {"name": "r²SCAN, from cells of slightly less and more volume with the shape and atoms relaxed, at 0 K", "program": "dft", "known_error": "In our tests of r²SCAN on three strongly magnetic metals, the net moment's fall with pressure was within 12% of the measured one in two of them, but three times too small in YFe₂, and in 29 crystals whose d ln m/d ln V was 1 or more, another meta-GGA found no magnetic order in half, and typically differed by a factor of two in the rest."}, "notes": ["The remaining notes are on the crystal's structure and ground state.", "r²SCAN can give a metal moments that are too large, or that the real one lacks, and can choose the wrong order."], "caution": "The crystal's structure or ground state is in some doubt; see the notes after the results.", "values": {"log_moment_slope_with_log_volume": 0.29, "hydrostatic_bulk_modulus_GPa": 51.7}, "structure": {"cell": {"a": 13.765, "b": 3.683, "c": 6.559, "beta": 117.4}, "sites": [["Mn", "2a", 0, 0, 0], ["Mn", "2a", 0.2522, 0, 0.2799], ["Ti", "2a", 0.5146, 0, 0.5604], ["Se", "2a", 0.1387, 0, 0.8118], ["Se", "2a", 0.3826, 0, 0.7194], ["Se", "2a", 0.6239, 0, 0.3075], ["Se", "2a", 0.893, 0, 0.2558]], "relaxed_in": "r²SCAN", "starting_structure": "a calculated one, made by putting other elements into a structure from the Materials Project or the Crystallography Open Database and relaxing it with the learned potential PET-OMat"}, "ground_state": {"method": "r²SCAN", "program": "dft", "energy_above_hull_meV_per_atom": 47, "magnetic_order": "ferrimagnetic"}, "notes_on_the_results": {"notes": ["With 2% less and more volume (steps of 0.02 in ln V), and the shape and atoms relaxed, in the same magnetic order, the pressure changes by +1.08 and −0.99 GPa, which is a bulk modulus of 51.7 GPa. Each 1% of volume changes a by 0.40%, b by 0.26% and c by 0.34%, and the angles too.", "The integral of the spin density's size, which is 1.32 μB per atom, changes by −0.60% when squeezed and by +0.56% when stretched, so d ln m/d ln V is 0.29.", "The remaining notes are on the crystal's structure and ground state.", "Its opposed Mn moments are equal, as in an antiferromagnet, and it counts as ferrimagnetic only because no symmetry relates their sites.", "The ground state's bands, in r²SCAN, touch or overlap only slightly, and that functional can close a real gap."]}, "run_times": {"this_property": ["r²SCAN relaxation in a fixed cell, 7 runs (7 atoms, 648 k-points, spin-polarised): from 43 s (2 steps) to 97 s (5 steps) on 16 vCPUs (AMD EPYC), summing to 9.2 min."]}}